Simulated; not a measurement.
{"formula": "ZnNiCr4Se8", "space_group": "F-43m", "property": "phonon spectrum", "method": {"name": "harmonic phonons by finite displacements in r²SCAN", "program": "Our DFT code for the forces and phonopy 4.13 for the interpolation, with our own scripts for the force constants and sums", "known_error": "In our tests of r²SCAN, 11 of 136 crystals with a measured structure had an imaginary mode, and in 7 crystals whose lowest mode was at 20i to 73i cm⁻¹, VASP's lay within 9 cm⁻¹ of it."}, "notes": ["The force constants are from frozen waves at 5 distinct wavevectors, on a superlattice that is at least 14 Å across.", "Its magnetic state has less symmetry than its space group, as has any distortion that comes with it, which can split modes, and where it makes two kinds of one named point, the softer is listed.", "The electrons are smeared by 0.15 eV, which weakens any anomaly that comes from the Fermi surface.", "The zone's boundary is listed only where a wave doubles the cell.", "The forces are those of its calculated ferrimagnetic order at 0 K.", "The k-points can move a metal's low modes far: in our tests a denser mesh raised one by half in one metal, and made a large imaginary one real in another.", "The dispersion's lines are in the reciprocal axes of the conventional cell, and run from Γ up to the wave that doubles the primitive cell. A point with * is interpolated, which is least sure for the lowest branches, and can make a real mode imaginary. The moments make some equivalent directions unlike. Each line is only one of those, and its indices don't say which.", "A negative frequency is an imaginary one.", "The remaining notes are on the crystal's structure and ground state.", "r²SCAN can give a metal moments that are too large, or that the real one lacks, and can choose the wrong order."], "caution": "Some of these results are doubtful; see the notes after them.", "values": {"has_imaginary_modes": true, "most_imaginary_frequency_cm-1": -61, "most_imaginary_at": "X", "highest_frequency_cm-1": 295, "optical_frequencies_at_gamma_cm-1": [97, 97, 99, 100, 101, 101, 112, 112, 118, 138, 141, 145, 146, 149, 150, 152, 168, 178, 179, 199, 202, 203, 208, 221, 224, 225, 226, 227, 235, 236, 238, 240, 251, 260, 260, 283, 284, 286, 295], "frequencies_at_zone_boundary_cm-1": {"X": [-61, 70, 71, 77, 101, 105, 107, 109, 115, 120, 121, 122, 124, 135, 150, 152, 152, 153, 153, 156, 159, 172, 185, 191, 206, 208, 213, 223, 223, 228, 236, 237, 241, 247, 251, 256, 261, 265, 269, 269, 275, 282], "L": [43, 54, 75, 76, 89, 100, 101, 111, 118, 120, 122, 129, 130, 138, 142, 145, 151, 152, 156, 158, 169, 172, 182, 200, 208, 212, 214, 218, 223, 224, 233, 235, 238, 250, 250, 253, 256, 267, 268, 276, 284, 290]}, "dispersion_cm-1": {"(ζ, 0, 0)": {"ζ = 0": [0, 0, 0, 97, 97, 99, 100, 101, 101, 112, 112, 118, 138, 141, 145, 146, 149, 150, 152, 168, 178, 179, 199, 202, 203, 207, 221, 224, 225, 226, 227, 235, 237, 238, 240, 251, 260, 260, 283, 284, 286, 295], "ζ = 1/2*": [33, 43, 68, 88, 91, 101, 103, 104, 107, 110, 117, 119, 134, 143, 148, 149, 150, 151, 156, 162, 170, 172, 187, 199, 205, 206, 218, 220, 227, 230, 233, 236, 239, 240, 243, 256, 260, 263, 277, 277, 282, 289], "ζ = 1": [54, 71, 72, 77, 104, 104, 106, 109, 119, 120, 123, 123, 128, 137, 148, 148, 149, 150, 152, 152, 167, 171, 184, 189, 207, 207, 212, 216, 230, 232, 236, 239, 243, 244, 257, 258, 263, 264, 266, 269, 272, 280]}, "(ζ, ζ, 0)": {"ζ = 0": [0, 0, 0, 97, 97, 99, 100, 101, 101, 112, 112, 118, 138, 141, 145, 146, 149, 150, 152, 168, 178, 179, 199, 202, 203, 207, 221, 224, 225, 226, 227, 235, 237, 238, 240, 251, 260, 260, 283, 284, 286, 295], "ζ = 1/2*": [34, 59, 71, 89, 90, 100, 101, 104, 109, 111, 113, 136, 140, 141, 146, 148, 150, 151, 157, 158, 161, 168, 187, 197, 207, 211, 214, 218, 224, 226, 234, 235, 237, 246, 248, 252, 262, 269, 270, 277, 282, 286], "ζ = 1": [-61, 70, 71, 77, 101, 105, 107, 109, 115, 120, 121, 122, 124, 135, 150, 152, 152, 153, 153, 156, 159, 172, 185, 191, 206, 208, 213, 223, 223, 228, 236, 237, 241, 247, 251, 256, 261, 265, 269, 269, 275, 282]}, "(ζ, ζ, ζ)": {"ζ = 0": [0, 0, 0, 97, 97, 99, 100, 101, 101, 112, 112, 118, 138, 141, 145, 146, 149, 150, 152, 168, 178, 179, 199, 202, 203, 207, 221, 224, 225, 226, 227, 235, 237, 238, 240, 251, 260, 260, 283, 284, 286, 295], "ζ = 1/4*": [26, 32, 67, 87, 92, 94, 101, 103, 107, 115, 117, 117, 138, 145, 145, 148, 150, 154, 155, 164, 168, 174, 190, 201, 204, 209, 219, 222, 223, 225, 233, 234, 236, 242, 242, 253, 259, 269, 276, 279, 284, 293], "ζ = 1/2": [43, 54, 75, 76, 89, 100, 101, 111, 118, 120, 122, 129, 130, 138, 142, 145, 151, 152, 156, 158, 169, 172, 182, 200, 208, 212, 214, 218, 223, 224, 233, 235, 238, 250, 250, 253, 256, 267, 268, 276, 284, 290]}}, "density_of_states": {"bin_width_cm-1": 20, "percent_of_modes": [0, 1, 2, 4, 7, 11, 7, 15, 5, 4, 9, 12, 9, 9, 4], "percent_imaginary": 0.2}, "mean_frequency_cm-1": null, "zero_point_energy_meV_per_atom": null, "vibrational_entropy_J_per_K_mol_atoms": null, "isochoric_heat_capacity_J_per_K_mol_atoms": null}, "structure": {"cell": {"a": 10.467}, "sites": [["Zn", "4a", 0, 0, 0], ["Ni", "4c", 0.25, 0.25, 0.25], ["Cr", "16e", 0.6242, 0.6242, 0.6242], ["Se", "16e", 0.3822, 0.3822, 0.3822], ["Se", "16e", 0.8656, 0.8656, 0.8656]], "relaxed_in": "r²SCAN", "starting_structure": "a calculated one, made by putting other elements into a structure from the Materials Project or the Crystallography Open Database and relaxing it with the learned potential PET-OMat"}, "ground_state": {"method": "r²SCAN", "program": "our DFT code", "energy_above_hull_meV_per_atom": 5, "magnetic_order": "ferrimagnetic"}, "notes_on_the_results": {"notes": ["The imaginary modes weren't calculated again with more k-points, although too few can make one where the bands are steep.", "There are imaginary modes at 1 of the 5 wavevectors that were calculated. The lowest calculated mode is 61i cm⁻¹ at X. It has 70% of its kinetic energy on Se and 27% on Cr, and moves the atoms mostly across the wavevector. Se moves furthest. So in r²SCAN the crystal would distort at 0 K, but that functional can invent such a mode in a magnetic metal. In our test it gave a stable ferromagnet (hcp Co) a mode of about 250i cm⁻¹ in two codes, where PBEsol has a real one at 266 cm⁻¹.", "The sums over the modes don't count as values, since they need every mode to be real. With every imaginary mode, which is 0.2% of all, taken as a real one of the same size, the sums over the zone give a mean frequency of 177 cm⁻¹, a zero-point energy of 32.9 meV per atom, and at 298 K an entropy of 32.1 and a heat capacity of 23.3 J/(K·mol of atoms).", "It's calculated as a metal, without LO–TO splitting, so if the real crystal has a gap, the top of each band of modes may be too low.", "The remaining notes are on the crystal's structure and ground state.", "A distortion to a lower symmetry strains the crystal by up to 1.5% and shifts atoms by up to 0.07 Å, which is averaged out in the structure that is given.", "The ground state's bands, in r²SCAN, touch or overlap only slightly, and that functional can close a real gap."]}, "run_times": {"this_property": ["Our DFT code, r²SCAN single point, 114 runs (spin-polarised): from 38 s (14 atoms, 128 k-points) to 4.6 min (28 atoms, 64 k-points) on 16 vCPUs (AMD EPYC), summing to 4.9 h.", "phonopy, phonon spectrum and thermal properties from given force constants (14 atoms): 2 s on 4 vCPUs (AMD EPYC).", "phonopy, phonon density of states from given force constants (14 atoms): 2 s on 4 vCPUs (AMD EPYC).", "phonopy, phonon dispersion from given force constants (14 atoms): 2 s on 4 vCPUs (AMD EPYC).", "Together these used 78 vCPU-hours."]}}